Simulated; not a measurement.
{"formula": "Nb6Mo5Cu", "space_group": "Immm", "property": "optical response and colour of a metal", "method": {"name": "r²SCAN", "program": "dft", "known_error": "In our tests on 21 metals, its reflectance near 633 nm missed the measured one by 4 percentage points in the median, but by 19 to 28 in copper, TiN and AuAl₂, and in an earlier test by 38 in VN."}, "notes": ["The spectrum is that of independent particles, without local fields or spin–orbit coupling. The free electrons' damping isn't calculated, but taken as 0.1 eV. The transitions between bands are smeared by 0.1 eV, and their lifetimes, which would smooth peaks and dips, are left out.", "A reflectance is a flat surface's at normal incidence, and the colour is that of its mirror reflection in daylight. They and ε are means over polarisations. The film is free-standing and has that mean ε, and the sunlight is AM1.5G. The sphere is far smaller than the wavelength, and a value for a range is a mean over photon energy.", "The lowest plasmon is taken as the first energy at which ε₁ rises through zero with an ε₂ under 2, or under 5 if that zero is sharp. The strongest peak of energy loss can lie far higher. Over 8 eV ε₁ often grazes zero, so the plasmon can be many eV wide, and another zero could have counted. Its energy hasn't been tested against measurement."], "values": {"unscreened_plasma_energy_of_free_electrons_eV": 4.61, "least_unscreened_plasma_energy_over_polarisations_eV": 4.31, "polarisation_of_plasmon_and_onset": "along b", "lowest_plasmon_eV": 11.42, "interband_onset_eV": null, "reflectance_percent": {"450 nm": 58, "550 nm": 63, "633 nm": 67, "650 nm": 67}, "permittivity_at_633_nm": {"ε1": -9.7, "ε2": 32}, "interband_ε2": {"0.5 eV": 132, "0.75 eV": 88, "1 eV": 67, "1.25 eV": 52, "1.5 eV": 41, "2 eV": 31, "3 eV": 21, "5 eV": 16}, "plasmonic_quality_−ε1/ε2_at_633_nm": 0.3, "colour_CIELAB": {"L*": 83, "a*": 1, "b*": 5, "C*": 5}, "sunlight_absorbed_by_an_opaque_piece_percent": 32, "daylight_through_a_10_nm_film_percent": 15, "width_of_hyperbolic_range_eV": 0.0, "absorption_of_a_small_sphere_in_water_um2_per_um3": {"400 to 700 nm": 11, "700 to 1350 nm": 2.9}, "mean_interband_ε2_from_800_to_2500_nm": 71}, "structure": {"cell": {"a": 4.515, "b": 6.426, "c": 13.613}, "sites": [["Nb", "4g", 0, 0.2449, 0], ["Nb", "8l", 0, 0.2512, 0.3328], ["Mo", "2b", 0, 0.5, 0.5], ["Mo", "4i", 0, 0, 0.1671], ["Mo", "4j", 0.5, 0, 0.338], ["Cu", "2c", 0.5, 0.5, 0]], "relaxed_in": "r²SCAN", "starting_structure": "a calculated one from the Alexandria database"}, "ground_state": {"method": "r²SCAN", "program": "dft", "energy_above_hull_meV_per_atom": 53, "magnetic_order": "none"}, "notes_on_the_results": {"notes": ["The free electrons' plasma energy is 4.61 eV (4.3 along a, 4.9 along b and 4.6 along c). The plasmon is given for light polarised along b, where the crystal conducts best. With the transitions between bands, the lowest plasmon lies at 11.42 eV, where that polarisation's ε₁ rises through zero and ε₂, with the free electrons' part, is 1.4.", "For light polarised along b, the ε₂ of the transitions between bands is already over 1 at 0.3 eV, the lowest energy that is looked at, so no onset is given. A clear window, in which it stays under 1 just above the plasmon, is looked for only where the plasmon lies under 5 eV.", "At 633 nm, depending on the polarisation, it reflects 67% along a, 65% along b and 68% along c, a contrast of 3 points.", "The absorption of a small sphere of it in water has no strong, clear peak between 0.5 and 5 eV, but rises to 31 μm² per μm³ by 5 eV. The sphere's plasmon needs ε₁ near −3.5 and a small ε₂."]}, "run_times": {"this_property": ["r²SCAN single point with independent-particle optics (12 atoms, 320 k-points, 160-point k-mesh for the optics, 200 bands, k·p interpolation between the k-points): 2.8 min on 4 vCPUs (AMD EPYC)."]}}